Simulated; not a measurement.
{"formula": "Li3EuMnN3", "space_group": "R-3", "property": "effective masses", "method": {"name": "r²SCAN without spin–orbit coupling or phonons, as the bare bands' conductivity masses, averaged over each edge's carriers at 300 K", "program": "The DFT code and BoltzTraP2 26.3.1", "known_error": "We have no test on magnets or on bands as narrow as its holes', whose masses depend strongly on the functional, and whose real carriers often hop as small polarons."}, "notes": ["A carrier's mass is the harmonic mean over directions.", "The distance to the next band is the least at one k-point, among the states within 0.1 eV of the edge.", "A density-of-states mass is that of one band with both spins which would hold as many carriers.", "Spin–orbit coupling on its heavy atoms can change the masses markedly.", "The moments are held in their order, which a real crystal may have lost at 300 K. Another order, even of nearly the same energy, can halve or double a heavy mass.", "Values are capped at 50 mₑ. A heavier mass is only rough, and the interpolation's noise can make it far too light.", "r²SCAN puts europium's filled 4f states too high, so the holes here may be theirs where a real crystal's aren't.", "Coordinates of k are in the reciprocal axes of the conventional cell.", "The remaining notes are on the crystal's structure and ground state.", "r²SCAN can make the volume of a compound of divalent Eu 5% too small.", "A non-collinear magnetic order, of which none was calculated, may be lower.", "r²SCAN puts europium's filled 4f states too high, so the real gap may be much wider than r²SCAN's.", "r²SCAN can choose the wrong magnetic order, or give one to a crystal that really has none."], "caution": "Some of these results are doubtful; see the notes after them.", "values": {"electron_mass_mₑ": 1.5, "electron_masses_by_direction_mₑ": {"in the ab plane": 1.1, "along c": 13}, "electron_density_of_states_mass_mₑ": 5.7, "effective_density_of_conduction_states_at_300_K_per_cm3": 3.4e+20, "conduction_bottom_at": "zone-boundary point k = (0.5, 0, 0.5)", "distance_to_the_next_conduction_band_of_its_spin_eV": 0.02, "distance_to_the_conduction_bottom_of_the_other_spin_eV": 0.1, "hole_mass_mₑ": 13, "hole_masses_by_direction_mₑ": {"in the ab plane": 9.0, "along c": "over 50"}, "hole_density_of_states_mass_mₑ": 18, "effective_density_of_valence_states_at_300_K_per_cm3": 1.9e+21, "valence_top_at": "zone-boundary point k = (0, 0.5, 1)", "distance_to_the_next_valence_band_of_its_spin_eV": 0.03, "distance_to_the_valence_top_of_the_other_spin_eV": 0.93}, "structure": {"cell": {"a": 5.762, "c": 18.718}, "sites": [["Li", "18f", 0.0261, 0.3924, 0.3693], ["Eu", "6c", 0, 0, 0.1611], ["Mn", "6c", 0, 0, 0.4356], ["N", "18f", 0.0058, 0.3012, 0.5883]], "relaxed_in": "r²SCAN", "starting_structure": "a calculated one from the Open Quantum Materials Database"}, "ground_state": {"method": "r²SCAN", "program": "dft", "energy_above_hull_meV_per_atom": 0, "magnetic_order": "ferrimagnetic"}, "notes_on_the_results": {"notes": ["Holes, whose edge lies at the zone-boundary point k = (0, 0.5, 1): 8.99 mₑ in the ab plane and 210 along c, with a harmonic mean of 13.2. Their density-of-states mass, that of one band with both spins which would hold as many carriers as all their valleys do, is 17.9 mₑ. At the edge's own wavevector, the next band of its spin lies 0.10 eV lower. Among the states within 0.1 eV of the edge, that vertical distance falls to about 0.03 eV. The other spin's edge lies about 0.93 eV lower.", "HSE06 puts the valence top at zone-boundary point k = (0.5, 0, 0.5), so the holes' masses may differ from these.", "The gap of these bands, 0.31 eV, is well under HSE06's, 1.15, so their edges may be other states than the real ones, or have other shapes.", "The real crystal may be a metal, without these band edges.", "The remaining notes are on the crystal's structure and ground state.", "In its magnetic order, a distortion shifts atoms by up to 0.03 Å, which is averaged out in the structure that is given."]}, "run_times": {"this_property": ["r²SCAN single point with band energies, 6 runs (16 atoms, 242 k-points, spin-polarised): from 17 s (bands at 1 k-point) to 79 s (bands at 320 k-points) on 16 vCPUs, summing to 4.7 min.", "BoltzTraP2, band interpolation and Boltzmann transport (16 atoms, 19 bands, 575 irreducible k-points): 14 s on 4 vCPUs (AMD EPYC).", "Together these used 77 vCPU-minutes."]}}